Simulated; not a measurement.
{"formula": "RbNa2MoO4", "space_group": "I-42m", "property": "electric field gradients and quadrupole couplings", "method": {"name": "r²SCAN+U (U = 2.7 eV on Mo)", "program": "dft", "known_error": "In our tests on 74 crystals, none a known magnet or with a U, 83 quadrupole couplings lay typically 10% from the measured ones, but small ones can be far off, and in four salts with nearly degenerate d orbitals Fe's Mössbauer splittings were mostly 1.6 to 3 times too large."}, "notes": ["The gradients are for atoms at rest. Vzz is the tensor's principal value of largest size. A coupling is the size of eQVzz/h, for the isotope's tabulated quadrupole moment Q (Stone, IAEA, INDC(NDS)-0833, 2021).", "The gradients are those of the magnetic state, whose order, uneven filling of the orbitals or slight distortion can give a site a gradient or an asymmetry that the structure's symmetry forbids. Where it makes a site's atoms differ, the largest is given. An NQR line leaves out the hyperfine field of that order, which would split it.", "The remaining notes are on the crystal's structure and ground state.", "The gap in r²SCAN+U may be too narrow, but a U on Mo or W can also open a gap in a crystal that is really a metal.", "r²SCAN+U can choose the wrong magnetic order, or give one to a crystal that really has none.", "A U can give moments to a compound with one d electron that really has none, as it does the metal SrVO₃, and VO₂, whose ions really pair."], "caution": "The crystal's structure or ground state is in some doubt; see the notes after the results.", "values": {"sites": {"Rb": {"Vzz_1e21_V_per_m2": -2.19, "asymmetry": 0.0, "isotope": "87Rb", "quadrupole_coupling_size_MHz": 7.07, "highest_NQR_line_MHz": 3.54}, "Na": {"Vzz_1e21_V_per_m2": 2.19, "asymmetry": 0.0, "Vzz_axis": "along c", "isotope": "23Na", "quadrupole_coupling_size_MHz": 5.52, "highest_NQR_line_MHz": 2.76}, "Mo": {"Vzz_1e21_V_per_m2": 11.7, "asymmetry": 0.0, "isotope": "95Mo", "quadrupole_coupling_size_MHz": 6.22, "highest_NQR_line_MHz": 1.87}, "O": {"Vzz_1e21_V_per_m2": -3.7, "asymmetry": 0.57, "isotope": "17O", "quadrupole_coupling_size_MHz": 2.29, "highest_NQR_line_MHz": 0.65}}}, "structure": {"cell": {"a": 5.9, "c": 7.661}, "sites": [["Rb", "2a", 0, 0, 0], ["Na", "4d", 0, 0.5, 0.25], ["Mo", "2b", 0, 0, 0.5], ["O", "8i", 0.1758, 0.1758, 0.3539]], "relaxed_in": "r²SCAN+U (U = 2.7 eV on Mo)", "starting_structure": "a calculated one from the Alexandria database"}, "ground_state": {"method": "r²SCAN+U", "program": "dft", "energy_above_hull_meV_per_atom": 50, "magnetic_order": "antiferromagnetic"}, "notes_on_the_results": {"notes": ["The remaining notes are on the crystal's structure and ground state.", "The electrons with a U may settle in several states, and this is the lowest that a search found in this cell."]}, "run_times": {"this_property": ["r²SCAN+U single point with electric field gradients (16 atoms, 150 k-points, spin-polarised): 1.7 min on 4 vCPUs (Intel Xeon)."]}}